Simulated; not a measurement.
{"series": "recombinative desorption, as the site's atoms change (reaction: I* + H* → HI(g); crystal: Ge; face: (001)-2×1; cover of the other sites: Cl; site: the two atoms of one dimer)", "what_changes": "the site's atoms", "about": "These values are gathered from the members' own records, and the series may have further members that aren't given here. A pair of members is compared in the methods that have both. The methods disagree on it if two put it in opposite orders, each by more than any stated margin, and it's otherwise too close to tell if one is within that margin. Signs are counted likewise. A percentage is null where the mean size is within the margin. Agreement between methods doesn't show that they're right.", "quantities": [{"quantity": "the largest rise on the whole way from the reactants to the products, any desorption included, in eV", "methods_and_checks": ["Plane-wave PAW DFT on slabs in the DFT code, with no zero-point terms. A learned potential proposed the structures, r²SCAN+rVV10 converged them, and any other method is a single point on those. This sort of step missed our check against measurements. Against 6 measured barriers to the desorption of H₂ from Si, Ge and diamond, and of HCl and HBr from Ge, with zero-point terms added and the lowest of our mechanisms for each, r²SCAN+rVV10 was off by 0.33 eV on average (15% of their mean size), and too high in 4. On the same structures the error was 0.34 eV (15%) in HSE06-D3(BJ), 0.43 eV (19%) in rev-vdW-DF2, 0.49 eV (21%) in RPBE. Of 8 differences over 0.3 eV between those cases, r²SCAN+rVV10 had the right sign in 8, and was off by 0.63 eV (39%) on average. Most of the references rest on desorption peaks with an assumed prefactor, and are uncertain by about 15%. The largest misses, on diamond, are each for one mechanism. RPBE has no dispersion term, so can put a state that dispersion binds, as it does a large adsorbed molecule, far too high. The methods' agreement is therefore also counted without it. A value “on a cluster” is a hybrid's on the slab, corrected to the named method on a cluster that is cut from it, and so isn't independent of that hybrid's."], "members": [{"member": "at the two atoms of one dimer (Ge–I and Ge–H)", "note": "Its own record lists a doubt.", "r²SCAN+rVV10": 2.29, "HSE06-D3(BJ)": 2.36, "rev-vdW-DF2": 1.83, "RPBE": 1.36, "ωB97M-V on a cluster": 2.35}, {"member": "at the two atoms of one dimer (Ge–I and Sn–H)", "r²SCAN+rVV10": 1.84, "HSE06-D3(BJ)": 1.91, "rev-vdW-DF2": 1.38, "RPBE": 0.88, "ωB97M-V on a cluster": 1.94}], "agreement": {"margin": 0.03, "all methods but RPBE and ωB97M-V on a cluster": {"on_each_member's_sign": {"agree": 2, "disagree": 0}, "on_each_pair's_order": {"agree": 1, "disagree": 0}}, "all methods": {"on_each_member's_sign": {"agree": 2, "disagree": 0}, "on_each_pair's_order": {"agree": 1, "disagree": 0}}, "HSE06-D3(BJ) against r²SCAN+rVV10": {"on_each_member's_sign": {"agree": 2, "disagree": 0}, "on_each_pair's_order": {"agree": 1, "disagree": 0}, "mean_difference": 0.07, "mean_absolute_difference_as_percent_of_the_mean_size": 3.4, "mean_absolute_difference_in_changes_between_members_as_percent_of_their_mean_size": 0.0}, "rev-vdW-DF2 against r²SCAN+rVV10": {"on_each_member's_sign": {"agree": 2, "disagree": 0}, "on_each_pair's_order": {"agree": 1, "disagree": 0}, "mean_difference": -0.46, "mean_absolute_difference_as_percent_of_the_mean_size": 22.3, "mean_absolute_difference_in_changes_between_members_as_percent_of_their_mean_size": 0.0}, "RPBE against r²SCAN+rVV10": {"on_each_member's_sign": {"agree": 2, "disagree": 0}, "on_each_pair's_order": {"agree": 1, "disagree": 0}, "mean_difference": -0.945, "mean_absolute_difference_as_percent_of_the_mean_size": 45.8, "mean_absolute_difference_in_changes_between_members_as_percent_of_their_mean_size": 6.7}, "ωB97M-V on a cluster against r²SCAN+rVV10": {"on_each_member's_sign": {"agree": 2, "disagree": 0}, "on_each_pair's_order": {"agree": 1, "disagree": 0}, "mean_difference": 0.08, "mean_absolute_difference_as_percent_of_the_mean_size": 3.9, "mean_absolute_difference_in_changes_between_members_as_percent_of_their_mean_size": 8.9}}}, {"quantity": "the reaction energy, in eV", "methods_and_checks": ["Plane-wave PAW DFT on slabs in the DFT code, with no zero-point terms. A learned potential proposed the structures, r²SCAN+rVV10 converged them, and any other method is a single point on those. This sort of step missed our check against measurements. Against 6 measured barriers to the desorption of H₂ from Si, Ge and diamond, and of HCl and HBr from Ge, with zero-point terms added and the lowest of our mechanisms for each, r²SCAN+rVV10 was off by 0.33 eV on average (15% of their mean size), and too high in 4. On the same structures the error was 0.34 eV (15%) in HSE06-D3(BJ), 0.43 eV (19%) in rev-vdW-DF2, 0.49 eV (21%) in RPBE. Of 8 differences over 0.3 eV between those cases, r²SCAN+rVV10 had the right sign in 8, and was off by 0.63 eV (39%) on average. Most of the references rest on desorption peaks with an assumed prefactor, and are uncertain by about 15%. The largest misses, on diamond, are each for one mechanism. RPBE has no dispersion term, so can put a state that dispersion binds, as it does a large adsorbed molecule, far too high. The methods' agreement is therefore also counted without it. A value “on a cluster” is a hybrid's on the slab, corrected to the named method on a cluster that is cut from it, and so isn't independent of that hybrid's."], "members": [{"member": "at the two atoms of one dimer (Ge–I and Ge–H)", "note": "Its own record lists a doubt.", "r²SCAN+rVV10": 2.29, "HSE06-D3(BJ)": 2.36, "rev-vdW-DF2": 1.83, "RPBE": 1.36, "ωB97M-V on a cluster": 2.35}, {"member": "at the two atoms of one dimer (Ge–I and Sn–H)", "r²SCAN+rVV10": 1.84, "HSE06-D3(BJ)": 1.91, "rev-vdW-DF2": 1.38, "RPBE": 0.88, "ωB97M-V on a cluster": 1.94}], "agreement": {"margin": 0.03, "all methods but RPBE and ωB97M-V on a cluster": {"on_each_member's_sign": {"agree": 2, "disagree": 0}, "on_each_pair's_order": {"agree": 1, "disagree": 0}}, "all methods": {"on_each_member's_sign": {"agree": 2, "disagree": 0}, "on_each_pair's_order": {"agree": 1, "disagree": 0}}, "HSE06-D3(BJ) against r²SCAN+rVV10": {"on_each_member's_sign": {"agree": 2, "disagree": 0}, "on_each_pair's_order": {"agree": 1, "disagree": 0}, "mean_difference": 0.07, "mean_absolute_difference_as_percent_of_the_mean_size": 3.4, "mean_absolute_difference_in_changes_between_members_as_percent_of_their_mean_size": 0.0}, "rev-vdW-DF2 against r²SCAN+rVV10": {"on_each_member's_sign": {"agree": 2, "disagree": 0}, "on_each_pair's_order": {"agree": 1, "disagree": 0}, "mean_difference": -0.46, "mean_absolute_difference_as_percent_of_the_mean_size": 22.3, "mean_absolute_difference_in_changes_between_members_as_percent_of_their_mean_size": 0.0}, "RPBE against r²SCAN+rVV10": {"on_each_member's_sign": {"agree": 2, "disagree": 0}, "on_each_pair's_order": {"agree": 1, "disagree": 0}, "mean_difference": -0.945, "mean_absolute_difference_as_percent_of_the_mean_size": 45.8, "mean_absolute_difference_in_changes_between_members_as_percent_of_their_mean_size": 6.7}, "ωB97M-V on a cluster against r²SCAN+rVV10": {"on_each_member's_sign": {"agree": 2, "disagree": 0}, "on_each_pair's_order": {"agree": 1, "disagree": 0}, "mean_difference": 0.08, "mean_absolute_difference_as_percent_of_the_mean_size": 3.9, "mean_absolute_difference_in_changes_between_members_as_percent_of_their_mean_size": 8.9}}}]}